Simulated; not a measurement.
{"formula": "Li3NbO4", "space_group": "P2/c", "property": "point defect", "of": {"defect": "Ti on Nb's site"}, "method": {"name": "r²SCAN supercell at one k-point, searched from several starting structures in PBEsol, relaxed in VASP, given its energies by single points in our DFT code, corrected for its size, and set against HSE06's band edges", "program": "VASP 6.6.1 for the supercells' structures, with our DFT code for their energies, our DFT code for the band edges and the permittivity, and pydefect 0.10.1 for the correction", "known_error": "Twenty-four acceptors' levels were 0.26 eV from measured ones on average, and mostly too deep, and localised holes were up to 0.8 eV too deep; formation energies were 0.5 eV off for Schottky and Frenkel pairs, nearly all in halides, and a like calculation of neutral oxygen vacancies was 0.8 eV off. All those tests but the oxygen vacancies' had VASP's energies for the supercells, and not our DFT code's. The cells weren't relaxed again in our DFT code, which would usually change the energies only slightly. A capture's relaxation and emission peak are more sensitive to that."}, "notes": ["Charges from +3 to −1 were calculated, in a supercell of 96 atoms whose images lie 9.8 Å apart. There, at one mean-value k-point, away from Γ, VASP relaxed 19 defect structures with PBEsol, and then, with r²SCAN, the best at each charge that the defect held. A relaxation stops, often at its first step in the second functional, once it is predicted to gain under 4 meV more in the first or 8 meV in the second, and that gain is counted. One that runs out of steps may have up to 50 meV left. The size correction (after Kumagai and Oba) uses a static permittivity of 15 to 29 by axis.", "Where Ti has a partly filled d or f shell, its levels are less sure, since r²SCAN misplaces such a shell.", "The remaining notes are on the crystal's structure and ground state.", "In a wide-gap oxide of Ti, V, Nb, Ta, Mo or W, the gap in r²SCAN is typically 0 to 15% below the measured edge of absorption, by our tests."], "caution": "Some of these results are doubtful; see the notes after them.", "structure": {"cell": {"a": 5.11, "b": 6.009, "c": 5.109, "beta": 108.78}, "sites": [["Li", "2e", 0, 0.0884, 0.25], ["Li", "2e", 0, 0.6283, 0.25], ["Li", "2f", 0.5, 0.8713, 0.25], ["Nb", "2f", 0.5, 0.3416, 0.25], ["O", "4g", 0.257, 0.136, 0.0172], ["O", "4g", 0.2749, 0.3901, 0.4976]], "relaxed_in": "r²SCAN", "starting_structure": "a calculated one from the Open Quantum Materials Database"}, "values": {"host_band_gap_eV": 5.48, "stable_charges": [1, 0, -1], "further_charges_may_be_stable": true, "transition_levels": [{"charges": "+1/0", "above_valence_band_eV": null, "below_conduction_band_eV": null}, {"charges": "0/-1", "above_valence_band_eV": 1.44, "below_conduction_band_eV": 4.04, "kind": "hole localised at the defect"}], "formation_energy_with_fermi_level_at_valence_band_top_eV": {"+1": null, "0": 1.25, "-1": 2.69}, "formation_energy_with_fermi_level_in_mid_gap_eV": -0.05, "growth_for_these_energies": {"favours_the_defect": "most", "chemical_potentials_from_elements_at_0_K_eV": {"Ti": -8.74, "Nb": -8.79}, "in_equilibrium_with": ["O₂ gas at 1000 K and 1 bar", "solid Li₈Nb₂O₉ from the Materials Project", "solid Li₂TiO₃ from the Materials Project"]}, "unpaired_electrons": {"+1": null, "0": 1, "-1": 0}, "capture_of_a_carrier": {"charge_before": 0, "captures": "electron", "zero_phonon_line_eV": 4.04, "relaxation_energy_eV": 1.49, "mean_phonon_energy_meV": 63, "huang_rhys_factor": 23.5, "classical_barrier_to_nonradiative_capture_eV": 1.1, "emission_peak_if_radiative_eV": 2.56, "emission_width_at_300_K_eV": 0.79}}, "ground_state": {"method": "r²SCAN", "program": "our DFT code", "energy_above_hull_meV_per_atom": 6, "magnetic_order": "none"}, "notes_on_the_results": {"notes": ["Aligned by the mean electrostatic potential, HSE06's valence-band top lies 0.76 eV below r²SCAN's, and its conduction-band bottom 0.40 eV above r²SCAN's, whose gap is 4.32 eV with the supercell's settings. Unless it is said below, a deep level stays put while those edges move, so its depth changes by that edge's shift.", "The formation energies and levels are from single points in our DFT code with r²SCAN, at the same k-point, on the structures that VASP relaxed: the perfect cell's and the defect's at charges of +3, +2, +1, 0 and −1, and also as the trapped hole distorts it. The elements' energies are our DFT code's too, as the chemical potentials are. The structures, the spins, the orbitals that decide which states count and the relaxation that follows a capture are VASP's. So are r²SCAN's own gap and band edges above, and the energy by which the perfect crystal traps a carrier, which therefore compares only roughly with the energies here.", "The level (+1/0) isn't settled, since if the localised hole comes out too deep, it comes out too near the valence band. At the level (0/−1) the hole is localised on a single O (one with 5 Li and 1 Ti neighbours). Its energy is taken from the orbital that it empties, in the distorted cell with that orbital filled, since r²SCAN would spread it out, and moves with the valence-band top from r²SCAN to HSE06.", "At a charge of −1, it has 6 O at 1.84 to 2.18 Å, where Nb had 6 O at 1.88 to 2.15 Å. At a charge of +1, it has 6 O at 1.88 to 1.98 Å, where Nb had 6 O at 1.88 to 2.15 Å, and lies 0.5 Å off the site, and two O have formed a bond of 1.54 Å. At a charge of +2, with one unpaired electron and 78% of the atoms' spin on two O, it has 6 O at 1.84 to 2.09 Å, where Nb had 6 O at 1.88 to 2.15 Å, and lies 0.6 Å off the site, and 2 O atoms have moved 0.7 to 0.8 Å off their sites, and two O have formed a bond of 1.37 Å. At a charge of 0 the defect has the localised hole. 73% of its orbital is on one O, with 12% on another O nearby. The first O's bond to Ti, of 1.84 Å, lengthens by 0.20 Å, and its 5 bonds to Li, of 2.01 to 2.06 Å, lengthen by between 0.01 and 0.18 Å.", "At a charge of 0 the defect can capture an electron from the conduction-band bottom, which frees 4.04 eV. The atoms then move, by 2.1 amu^½ Å in mass-weighted distance, and give 1.49 eV to phonons, so the emission peaks at 2.56 eV. Of that relaxation, 0.43 eV is the correction for the cell's size, mostly for the ions' polarisation beyond it. The motion and its forces are only those within the cell. By the forces that set off that motion, the phonons' mean energy is 63 meV, and so the Huang–Rhys factor is 23. That makes the band 0.72 eV wide at half its height in the cold, and 0.79 eV at 300 K. The two states' parabolas cross 1.1 eV up, which is the classical barrier to capture without light. Any error in HSE06's gap passes into these energies. Stiff modes rule the phonons' mean energy, so the Huang–Rhys factor is a lower bound. This isn't the light of a transition within Ti's own d or f shells, which wasn't calculated. The electron is taken from its band's edge, though by this method it first traps itself in this crystal, by 0.81 eV, which would lower the zero-phonon line by as much. In our tests in GaN, this method's emission peaks were 0.15 to 0.9 eV too low.", "At a charge of +2 the last hole lies on the host, is repelled by the defect, and is bound by less than the valence-band top moves from r²SCAN to HSE06, so that charge isn't counted. By this method a hole also traps itself in the perfect crystal, by 0.72 eV, so no more than the rest of its depth binds it to the defect. Whether a charge more positive than +1 is stable isn't known, since that turns on an energy that this method can't give.", "O₂ is taken as no richer than at 1000 K and 1 bar, and all else is at 0 K. With the Fermi level less than 2.79 eV below the conduction-band bottom its energy is below zero, so it would form until it had pushed the Fermi level back.", "The charge 0 is stable by only 0.20 eV, which is within this method's error, so it may not be stable at all. This Ti has no valence electron left to give once the defect's charge is −1, so at +1 the further holes are on the host's atoms. Only the nearest neighbours are listed, so longer bonds may be left out. In such a compound of Nb, HSE06's gap may be too wide as well as too narrow, and the levels' depths err with it. The edges' error also passes into the formation energies of charged states, and of those with a shallow or localised carrier.", "With two or more holes, this defect may have a lower structure than the search found, since two O atoms can then bond, and not every pair was tried. So the values that this is likeliest to change aren't given, and the others are for the structures that were found.", "The remaining notes are on the crystal's structure and ground state.", "The crystal lies 6 meV per atom above another structure of this formula, a measured one (COD 2009724) in space group I-43m."]}, "run_times": {"this_property": ["Our DFT code, r²SCAN single point (16 atoms, 60 k-points): 5 s on 4 vCPUs (Intel Xeon).", "Our DFT code, HSE06 single point with band energies (16 atoms, 45 k-points, bands at 6 k-points): 29 s on 16 vCPUs (AMD EPYC).", "Our DFT code, r²SCAN single point with band energies (16 atoms, 144 k-points, bands at 4 k-points): 9 s on 4 vCPUs (Intel Xeon).", "Our DFT code, r²SCAN DFPT Γ-point phonons, permittivity and Born charges with their ground state (16 atoms, 60 k-points, further k-points of its own for the field's response): 24 s on 16 vCPUs (AMD EPYC).", "pydefect, finite-size charge corrections, 29 runs: 2 to 5 s each on 4 vCPUs, summing to 82 s.", "Our DFT code, r²SCAN single point, 7 runs (96 atoms, 1 k-point): from 14 s to 92 s (spin-polarised) on 4 vCPUs (Intel Xeon), summing to 5.7 min.", "Our DFT code, r²SCAN single point with band energies (16 atoms, 144 k-points, bands at 16 k-points): 19 s on 4 vCPUs (Intel Xeon).", "Its runs, timed or not, include those on the perfect crystal, and any on an element, but not those behind its hull of competing phases."]}}